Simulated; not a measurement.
{"formula": "RaCeMn2O5", "space_group": "P4/mmm", "property": "optical response and colour of a metal", "method": {"name": "r²SCAN+U (U = 1 eV on Ce and 1.7 eV on Mn)", "program": "dft", "known_error": "In our tests on 21 metals, its reflectance near 633 nm missed the measured one by 4 percentage points in the median, but by 19 to 28 in copper, TiN and AuAl₂, and in an earlier test by 38 in VN."}, "notes": ["The spectrum is that of independent particles, without local fields or spin–orbit coupling. The free electrons' damping isn't calculated, but taken as 0.1 eV. The transitions between bands are smeared by 0.1 eV, and their lifetimes, which would smooth peaks and dips, are left out.", "A reflectance is a flat surface's at normal incidence, and the colour is that of its mirror reflection in daylight. They and ε are means over polarisations. The film is free-standing and has that mean ε, and the sunlight is AM1.5G. The sphere is far smaller than the wavelength, and a value for a range is a mean over photon energy.", "These are the figures of the magnetic order that is given, and can change much with that order. The plasma energy and colour can be far off if the moments are false. Correlation, which makes the electrons of a narrow f band heavier, is left out, so the real plasma energies are probably lower. r²SCAN+U misplaces the f levels of Ce, so the transitions from or to them are unreliable.", "The lowest plasmon is taken as the first energy at which ε₁ rises through zero with an ε₂ under 2, or under 5 if that zero is sharp. The strongest peak of energy loss can lie far higher.", "The remaining notes are on the crystal's structure and ground state.", "Nearly all the compounds of Ra from which the hull is built are copies of like elements' compounds, so a missing competing phase is likelier than usual.", "r²SCAN+U can choose the wrong magnetic order, or give one to a crystal that really has none."], "caution": "The crystal's structure or ground state is in some doubt; see the notes after the results.", "values": {"unscreened_plasma_energy_of_free_electrons_eV": 2.12, "polarisation_of_plasmon_and_onset": "across c", "lowest_plasmon_eV": 1.3, "interband_onset_eV": null, "width_of_clear_window_above_plasmon_eV": 1.46, "reflectance_percent": {"450 nm": 15, "550 nm": 13, "633 nm": 11, "650 nm": 10}, "permittivity_at_633_nm": {"ε1": 4.0, "ε2": 0.37}, "interband_ε2": {"0.5 eV": 4.2, "0.75 eV": 0.48, "1 eV": 0.14, "1.25 eV": 0.1, "1.5 eV": 0.3, "2 eV": 0.34, "3 eV": 1.0, "5 eV": 2.0}, "colour_CIELAB": {"L*": 42, "a*": -2, "b*": -5, "C*": 5}, "sunlight_absorbed_by_an_opaque_piece_percent": 76, "daylight_through_a_10_nm_film_percent": 91, "width_of_hyperbolic_range_eV": null, "absorption_of_a_small_sphere_in_water_um2_per_um3": {"400 to 700 nm": 3.0, "700 to 1350 nm": 14}, "mean_interband_ε2_from_800_to_2500_nm": 0.55}, "structure": {"cell": {"a": 4.029, "c": 7.764}, "sites": [["Ra", "1a", 0, 0, 0], ["Ce", "1b", 0, 0, 0.5], ["Mn", "2h", 0.5, 0.5, 0.2631], ["O", "1c", 0.5, 0.5, 0], ["O", "4i", 0, 0.5, 0.3123]], "relaxed_in": "r²SCAN+U (U = 1 eV on Ce and 1.7 eV on Mn)", "starting_structure": "a guess, made by putting other elements into another crystal's structure, with its cell estimated from like compounds, by learned potentials and a fit to DFT's volumes"}, "ground_state": {"method": "r²SCAN+U", "program": "dft", "energy_above_hull_meV_per_atom": 0, "magnetic_order": "ferrimagnetic", "kind_of_order_is_decided_in_this_method": false}, "notes_on_the_results": {"notes": ["The free electrons' plasma energy is 2.12 eV (2.6 across c and 0.0 along c). The plasmon is given for light polarised across c, where the crystal conducts best. With the transitions between bands, the lowest plasmon lies at 1.30 eV, where that polarisation's ε₁ rises through zero and ε₂, with the free electrons' part, is 0.46. By axis, the lowest plasmons are: 1.30 eV across c and none under 8 eV along c.", "Up to 8 eV, the mean ε₂ of the transitions between bands has a local peak of 3.0 at 4.0 eV. For light polarised across c, the ε₂ of the transitions between bands is already over 1 at 0.3 eV, the lowest energy that is looked at, so no onset is given. But it falls under 1 higher up. Counting only energies below 5 eV, it stays there longest from 0.70 eV, and that stretch ends at 2.77 eV. It stays under 1 from the plasmon up to 2.77 eV, which is a clear window of 1.46 eV.", "At 633 nm, by axis, ε is 3.1 + 0.46i across c and 5.7 + 0.17i along c. Depending on the polarisation, the reflectance runs from 6 to 17%, a contrast of 10 points by the unrounded values.", "Between 0.5 and 5 eV, a small sphere of it in water absorbs with its most prominent peak at 1.05 eV, where its cross-section for each volume is 67 μm² per μm³ and ε is −3.6 + 0.75i for the polarisation that absorbs most. The sphere's plasmon needs ε₁ near −3.5 and a small ε₂.", "From 0.3 eV, the lowest energy that is looked at, to 1.29 eV the crystal is hyperbolic: ε₁ is negative for one polarisation and positive for another, and in both larger in size than ε₂. The loss matters least at 0.78 eV, where ε is −9.9 + 2.0i across c and 5.0 + 0.05i along c. Its upper end is set by the negative ε₁, and just beyond it ε is −0.44 + 0.48i across c.", "The order of its spins splits polarisations that the structure makes alike, so its contrast between polarisations and any hyperbolic range may owe something to that order, and aren't given as values.", "The remaining notes are on the crystal's structure and ground state.", "The magnetic order is undecided, since most of the net moment is that of Ce spins, alone or in chains or layers, on which the other spins' couplings largely cancel, and no order was obtained that differs only in that these alternate.", "The crystal comes out as a metal with its U, which suits insulators: a U favours moments, and an order of charges or orbitals that would open a gap can be missed."]}, "run_times": {"this_property": ["r²SCAN+U single point with independent-particle optics (9 atoms, 700 k-points, 67 empty bands, k·p interpolation between the k-points, spin-polarised): 67 min on 16 vCPUs (Intel Xeon)."]}}